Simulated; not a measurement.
{"formula": "Ac2H4Te", "space_group": "R-3m", "property": "band gap", "method": {"name": "HSE06, without phonons or spin–orbit coupling, but for the values that name the coupling", "program": "dft", "known_error": "In our tests on 150 semiconductors to which it gave 1 to 4 eV, HSE06 missed the measured gap by 0.3 eV on average, and was up to about 1 eV too narrow in ionic ones."}, "notes": ["HSE06's band edges were sought on its k-mesh, at points where the ground state's bands lie at or near their edges, and where its own levels pointed to a narrower gap. So a place that symmetry doesn't fix is usually taken from those bands, and is only rough.", "The change that spin–orbit coupling makes to the gap is from HSE06 made self-consistent with it.", "In our tests on 16 gaps under 4 eV, HSE06 with the coupling was 0.2 eV narrower than measured on average, and it can be 1 eV narrower in an ionic crystal.", "Coordinates of k are in the reciprocal axes of the conventional cell."], "structure": {"cell": {"a": 4.3, "c": 24.753}, "sites": [["Ac", "6c", 0, 0, 0.2392], ["H", "6c", 0, 0, 0.1367], ["H", "6c", 0, 0, 0.4354], ["Te", "3a", 0, 0, 0]], "relaxed_in": "r²SCAN", "starting_structure": "a calculated one from the Alexandria database"}, "values": {"band_gap_eV": 3.1, "gap_type": "indirect", "valence_top_at": "near k = (0, 0.07, 1.45)", "conduction_bottom_at": "near k = (0.32, 0.34, 1.02)", "least_direct_gap_eV": 3.41, "least_direct_gap_at": "Γ", "band_gap_with_spin_orbit_eV": 2.93, "least_direct_gap_with_spin_orbit_eV": 3.13}, "ground_state": {"method": "r²SCAN", "program": "dft", "energy_above_hull_meV_per_atom": 0, "band_gap_eV": 2.76, "band_gap_with_spin_orbit_eV": 2.62, "magnetic_order": "none"}, "run_times": {"this_property": ["HSE06 single point with band energies, 2 runs (7 atoms): 11 s (32 k-points, bands at 3 k-points) and 16 s (81 k-points, bands at 6 k-points) on 16 vCPUs (AMD EPYC).", "HSE06+SOC single point with band energies (7 atoms, 32 k-points, bands at 3 k-points): 3.5 min on 32 vCPUs (Intel Xeon).", "Together these used 2.0 vCPU-hours."]}}